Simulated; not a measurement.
{"material": "amorphous Si₆₅Na₃₀B₅ oxide", "nominal_atomic_percent": {"B": 1.98, "Na": 11.88, "O": 60.4, "Si": 25.74}, "how_its_cells_were_made": "The learned potential PET-MAD-S 1.6 cooled 6 melts of about 101 atoms (starting temperature 4100 to 4500 K) at 110 to 120 K/ps, with its pressure corrected to DFT's, to 45% of their starting temperature, and then to 300 K in a few ps. VASP, in r²SCAN+rVV10 without spin, then relaxed each glass's atoms and volume at 0 K. Springs kept the hot anions from pairing. So fast a quench leaves more disorder than a real glass has, and the composition may really crystallise or unmix.", "cells": 6, "density": {"method": "The volume that VASP's r²SCAN+rVV10 gave after the learned potential's quench.", "known_error": "It was 4% from the measured density (root mean square) in 45 oxide glasses and dense films.", "g_per_cm3": 2.4}, "thermal_conductivity": {"method": "Calculated by the harmonic theory of Allen and Feldman, in r²SCAN+rVV10 without spin, by our plane-wave PAW DFT code. That relaxed each cell's atoms again at its volume, to 0.003 eV/Å, and found its force constants by perturbation theory, at 500 eV and Γ. They were interpolated to 4×4×4 wavevectors, with the long-ranged forces of the Born charges. A mode's diffusivity sums its couplings to the others by the heat flux, and we gave that sum's delta function a Gaussian's standard deviation of 1.3 to 1.4 meV, which is four spacings of the lower half of the modes. The modes have Bose–Einstein statistics, and the structure is frozen at every temperature. Anharmonicity, the long free paths of sound waves, any electrons' heat and a film's interfaces are left out.", "known_error": "It usually reads low, and it failed its check on films. For about 55 bulk oxide glasses at room temperature, it gave a median 0.8 of the measured value, and 0.65 to 1.1 for eight in ten. About a quarter of those were measured as diffusivities, which we multiplied by our own heat capacities. For 19 oxide and nitride films the median was 0.8 too, but that range was 0.5 to 1.6, and it predicted the changes between one laboratory's films no better than assuming none. In–Zn and In–Ga–Zn oxides read 0.45 to 0.75, and no oxide of Hf or Zr could be checked. Other temperatures are nearly unchecked, and the cold values can be much lower still, as Si₃N₄'s was at 100 K.", "numerical_tests": "In tests on three to fourteen oxide cells each, other k-points, a higher cutoff or HSE06 moved the value at 300 K by under 2%. Twice the atoms moved Al₂O₃'s by 2%, and SiO₂'s by −1 ± 8%. VASP's force constants, with our own sum, agreed within 3% in two cells.", "at_300_k_w_per_m_k": 0.817, "its_standard_error_over_the_cells": 0.03, "by_cell_at_300_k_w_per_m_k": {"1": 0.877, "2": 0.777, "3": 0.768, "4": 0.918, "5": 0.832, "6": 0.729}, "thermal_diffusivity_at_300_k_mm2_per_s": 0.426, "by_temperature_w_per_m_k": {"100 K": 0.434, "150 K": 0.586, "200 K": 0.688, "250 K": 0.762, "300 K": 0.817, "400 K": 0.893, "500 K": 0.94, "600 K": 0.972}}, "minimum_thermal_conductivity": {"method": "Cahill and Pohl's formula, for comparison, with the speeds of sound from Voigt's averages of VASP's r²SCAN+rVV10 elastic constants. For those a learned potential proposed how the ions follow a strain.", "known_error": "For about 75 oxides and nitrides, the value at 300 K was a median 1.0 times the measured one, and 0.7 to 1.6 for eight in ten. Such cells' Young's moduli average about a fifth under the measured ones, so the speeds are probably a tenth low.", "longitudinal_and_transverse_speeds_km_per_s": [5.34, 3.19], "at_300_k_w_per_m_k": 1.0, "at_high_temperature_w_per_m_k": 1.1}, "thermodynamics": {"method": "Our harmonic sums over the same r²SCAN+rVV10 modes of our DFT code, at constant volume.", "known_error": "They weren't checked against measurements. They leave out anharmonicity, expansion, the glass transition and the configurational entropy.", "heat_capacity_j_per_g_k": {"100 K": 0.326, "150 K": 0.485, "200 K": 0.611, "250 K": 0.714, "300 K": 0.799, "400 K": 0.927, "500 K": 1.01, "600 K": 1.07}, "vibrational_entropy_at_300_k_j_per_k_and_mole_of_atoms": 16.5, "zero_point_energy_mev_per_atom": 95.0}, "vibrations": {"method": "Our sums over the same harmonic r²SCAN+rVV10 modes and Allen–Feldman diffusivities of our DFT code, with the cells pooled. A participation ratio is 1 where all atoms share a mode's energy equally.", "known_error": "They weren't checked against measurements. In four cells of various glasses, VASP's wavenumbers agreed within about 5 cm⁻¹ (root mean square). So small a cell describes the lowest band poorly, and overstates a localised mode's participation ratio.", "columns": ["per cent of the modes", "their mean diffusivity in mm²/s", "per cent of the conductivity at 300 K", "their mean participation ratio at Γ", "per cent of the infrared intensity at Γ, by the Born charges of every cell"], "by_wavenumber_per_cm": {"0 to 100": [7.9, 0.724, 20.9, 0.33, 0.5], "100 to 200": [15.4, 0.544, 29.6, 0.32, 1.8], "200 to 300": [13.2, 0.441, 19.2, 0.4, 2.1], "300 to 400": [12.0, 0.357, 12.5, 0.43, 4.4], "400 to 500": [11.1, 0.314, 9.0, 0.44, 9.5], "500 to 600": [5.3, 0.213, 2.4, 0.34, 3.1], "600 to 700": [4.7, 0.222, 1.8, 0.28, 3.0], "700 to 800": [6.4, 0.231, 2.0, 0.26, 6.1], "800 to 900": [3.8, 0.106, 0.5, 0.16, 6.4], "900 to 1000": [4.2, 0.099, 0.3, 0.1, 18.1], "1000 to 1100": [8.2, 0.187, 0.9, 0.2, 28.1], "1100 to 1200": [6.0, 0.235, 0.7, 0.18, 11.7], "1200 to 1300": [0.9, 0.161, 0.1, 0.06, 1.5], "1300 to 1400": [0.4, 0.067, 0.0, 0.02, 2.1], "1400 to 1500": [0.2, 0.057, 0.0, 0.02, 0.8], "1500 to 1600": [0.2, 0.013, 0.0, 0.02, 0.8]}}, "dielectric_response": {"method": "Perturbation theory in r²SCAN+rVV10 by our DFT code, on a shifted 2×2×2 mesh, with the ions' part from the harmonic modes at Γ. One soft mode can dominate that part in a cell, so these are medians over every cell.", "known_error": "These weren't themselves checked against measurements. In 356 oxide cells both constants were a median 2% above those of a method in VASP, whose static constant erred by about 25% against measured oxides. That one was 1.6 to 1.8 times too high for five of nine films with much La or Zr, and only 0.4 to 0.6 of the four highest measured constants, those of Nb₂O₅, SrTa₂O₆, LaLuO₃ and a bismuth borate.", "electronic_dielectric_constant": 2.26, "static_dielectric_constant": 5.53, "mean_born_charges_e": {"B": 2.08, "Na": 1.07, "O": -1.61, "Si": 3.12}}, "run_times": ["r²SCAN+rVV10 relaxation, perturbation theory with a field and Allen–Feldman sums in our DFT code, 6 runs (101 atoms): 371 to 493 s each on 16 vCPUs (AMD EPYC)."]}